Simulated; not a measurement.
{"formula": "HfZrSbP", "space_group": "P6_3mc", "property": "surface energy and work function", "of": {"face": "(0 0 0 1)", "terminations": ["Zr, with P at 1.39 Å beneath it as cut", "Sb, with Hf at 1.93 Å beneath it as cut"]}, "method": {"name": "r²SCAN on a slab", "program": "dft", "known_error": "In our r²SCAN tests, work functions were 0.2 eV too low on average and up to 0.7 (37 faces of 16 crystals), and five elements' mean surface energies within 21% of measurement; compounds' are untested."}, "notes": ["The surface stress is rough: in our test on one face of a metal, it went from 0.8 to 1.9 N/m with the mesh and the thickness.", "The cut breaks 23.7 Zr–Sb (2.96 Å) bonds per nm², for the two new faces together.", "The slab's two sides differ, so its energy and stress are their means, and any pair of numbers is in the order of the terminations.", "The slab is bare and stoichiometric. A learned potential (PET-OMat) chose its cut and starting positions, from which r²SCAN relaxed it, with its middle held. A reconstruction may have been missed, and no other thickness was tried.", "The values leave out spin–orbit coupling."], "structure": {"cell": {"a": 3.824, "c": 13.214}, "sites": [["Hf", "2b", "1/3", "2/3", 0], ["Zr", "2b", "1/3", "2/3", 0.2946], ["Sb", "2b", "1/3", "2/3", 0.6458], ["P", "2a", 0, 0, 0.3996]], "relaxed_in": "r²SCAN", "starting_structure": "a calculated one from the Open Quantum Materials Database", "slab": {"atoms": 8, "thickness_A": 13.2, "surface_cell": {"a": 3.82, "b": 3.82, "gamma": 120.0}}}, "values": {"mean_surface_energy_J_per_m2": 2.03, "work_function_eV": [4.04, 5.3], "mean_tensile_surface_stress_averaged_over_directions_N_per_m": 3.6, "outer_atoms_move_out_from_slab_middle_A": [{"Zr": -0.07}, {"Sb": 0.2}]}, "ground_state": {"method": "r²SCAN", "program": "dft", "energy_above_hull_meV_per_atom": 0, "magnetic_order": "none"}, "notes_on_the_results": {"notes": ["Another cut of this face gives 1.74 J/m², as the mean of its two sides."]}, "run_times": {"this_property": ["The learned potential PET-OMat, first guess at the structure, which DFT may not use (8 atoms): 9 s on 4 vCPUs (AMD EPYC).", "The learned potential PET-OMat, screening and relaxations of candidate slabs, 3 runs (at most 112 atoms): from 18 s (1 face) to 1.8 min (13 faces) on 16 vCPUs, summing to 3.4 min.", "r²SCAN relaxation in a fixed cell, 3 runs (cell with vacuum): from 55 s (16 atoms, 60 k-points, 6 steps) to 3.7 min (32 atoms, 30 k-points, 6 steps) on 16 vCPUs (Intel Xeon), summing to 6.1 min.", "r²SCAN relaxation in a fixed cell (8 atoms, 100 k-points, cell with vacuum, 5 steps): 33 s on 4 vCPUs (Intel Xeon).", "r²SCAN single point, 4 runs: from 35 s (16 atoms, 135 k-points, cell with vacuum) to 99 s (32 atoms, 75 k-points, cell with vacuum) on 16 vCPUs, summing to 4.2 min.", "r²SCAN single point, 4 runs (8 atoms): from 28 s (225 k-points, cell with vacuum) to 3.6 min (1,260 k-points) on 4 vCPUs (Intel Xeon), summing to 7.5 min.", "Together these used 4.2 vCPU-hours.", "These runs were for 4 cuts of its faces together."]}}